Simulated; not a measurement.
{"formula": "Nb4VO12", "space_group": "P1", "property": "band gap", "method": {"name": "HSE06, without phonons or spin–orbit coupling", "program": "dft", "known_error": "In our tests on seven magnetic oxides of Ti or V, HSE06's gap was 0.9 to 2.2 eV wider than the measured one."}, "notes": ["Whether the gap is direct is left open, since the calculated cell is nearly 2 copies of a smaller one, whose bands it folds together.", "Excitations within a partly filled d shell can absorb light far below this gap.", "The remaining notes are on the crystal's structure and ground state.", "r²SCAN+U can choose the wrong magnetic order, or give one to a crystal that really has none.", "A U can give moments to a compound with one d electron that really has none, as it does the metal SrVO₃, and VO₂, whose ions really pair."], "caution": "The crystal's structure or ground state is in some doubt; see the notes after the results.", "values": {"band_gap_eV": 3.06, "gap_type": null, "least_direct_gap_eV": null, "sizes_of_the_largest_moments_within_atomic_spheres_μB": {"V": 0.75}}, "structure": {"cell": {"a": 5.077, "b": 5.553, "c": 7.65, "alpha": 84.78, "beta": 89.57, "gamma": 89.77}, "sites": [["Nb", "1a", 0, 0, 0], ["Nb", "1a", 0.0281, 0.0197, 0.4678], ["Nb", "1a", 0.4912, 0.4861, -0.0023], ["Nb", "1a", 0.527, 0.4879, 0.4773], ["V", "1a", 0.5348, 0.8896, 0.6993], ["O", "1a", 0.1333, 0.0171, 0.2374], ["O", "1a", 0.199, 0.332, 0.9365], ["O", "1a", 0.2557, 0.7513, 0.5562], ["O", "1a", 0.3251, 0.8538, 0.9037], ["O", "1a", 0.3516, 0.195, 0.5736], ["O", "1a", 0.4026, 0.5247, 0.2507], ["O", "1a", 0.6138, 0.5598, 0.7466], ["O", "1a", 0.7076, 0.2201, 0.0409], ["O", "1a", 0.7238, 0.8267, 0.4611], ["O", "1a", 0.8135, 0.7272, 0.0452], ["O", "1a", 0.8427, 0.0223, 0.7367], ["O", "1a", 0.8497, 0.338, 0.4424]], "relaxed_in": "r²SCAN+U (U = 1 eV on V)", "starting_structure": "a calculated one from the Materials Project"}, "ground_state": {"method": "r²SCAN+U", "program": "dft", "energy_above_hull_meV_per_atom": 49, "band_gap_eV": 1.58, "magnetic_order": "ferromagnetic", "kind_of_order_is_decided_in_this_method": false}, "notes_on_the_results": {"notes": ["The remaining notes are on the crystal's structure and ground state.", "The magnetic order is undecided, since the lowest states are too close to rank with confidence.", "The gap depends on the order: in r²SCAN+U and on the same k-points, another state, with opposed spins and no net moment, has a gap that is 0.07 eV wider."]}, "run_times": {"this_property": ["HSE06 single point with band energies (17 atoms, 32 k-points, bands at 1 k-point, spin-polarised): 42 s on 16 vCPUs (AMD EPYC)."]}}